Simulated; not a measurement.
{"molecule": "VCl3(NHtBu)", "what": "The cross section and rate for the ionisation of (tert-butylamido)trichlorovanadium by electrons, with its polarisability, in the gas", "formula": "C4H10Cl3NV", "ligands": {"NHtBu": "tert-butylamido"}, "about": "Each species is calculated as one molecule in vacuum, in its lowest form found. Molecules are chosen to fill series, and some have never been made.", "series": ["The ions of MCl3(NHtBu), in the gas", "The ions of VCl3X, in the gas"], "method": {"structure": "The lowest form found of the neutral, a doublet, from starts that the learned potential OrbMol-v2 proposed. It was relaxed in ωB97X-D3(BJ), in PySCF.", "cross_section": "The binary-encounter-Bethe (BEB) model of Kim and Rudd (Phys. Rev. A 50, 3954), a formula with no fitted constant, on the binding and kinetic energies of Hartree–Fock orbitals from PySCF 2.15.1. Those are in def2-TZVP. The level with the largest share (36%) of the orbital that ωB97X-D3(BJ)'s ion lacks is moved to ωB97M-V's vertical ionisation energy, as is any that lies above that, and the others keep Hartree–Fock's energies, which are often too deep. The rates depend strongly on those levels, so they're rougher than the peak. It's the total over all the ions that a collision gives, but leaves out excitation followed by autoionisation. Orbitals of like energies are listed together. Atoms beyond Ne have that basis uncontracted, and SBKJC core potentials, after Huo and Kim (Chem. Phys. Lett. 319, 576). Ionisation from those cores is left out.", "on_G₀W₀'s_levels": "The same sum, on ωB97X-D3(BJ)'s orbitals in that basis, with their binding energies from PySCF's G₀W₀ (density-fitted, by analytic continuation), and with no level moved. Each estimates a band of the photoelectron spectrum, without spin–orbit coupling, though beyond about 20 eV a real band often breaks up into satellites. Levels that DFT puts deeper than 40 eV only keep DFT's energies, and are marked so. A level's make-up is Löwdin's, in the free atoms' orbitals. Each spin has levels of its own, which only roughly stand for the ion's multiplets.", "dipole_and_polarisability": "ωB97M-V without its VV10 term, in PySCF, with all electrons in x2c-TZVPPall and diffuse functions. The polarisability is the electronic part alone, from the dipole in small static fields."}, "checks_against_measurements": ["On 1 measured peak cross section of a transition metal's compound, BEB on Hartree–Fock's levels is off by 0.30 Å² (2.0%), but that is too few to judge. BEB on G₀W₀'s levels is off by 9.7%.", "The rates, and the cross sections away from the peak, aren't checked.", "On 23 measured first photoelectron bands of transition metals' compounds (mostly closed shells), G₀W₀ is off by a mean of 0.25 eV (2.6%) and at most 0.7 eV, which passes the limit of 5% that was set beforehand. Their deeper levels aren't checked.", "On 16 measured polarisabilities (of hydrides, halides, three metallocenes and OsO4), ωB97M-V is off by a mean of 0.31 Å³ (3.6%), which passes the limit of 6% that was set beforehand, as do its trends. It had no case like this one, so this counts as unchecked."], "doubts": ["Some of these results are doubtful; see the notes after them."], "vertical_ionisation_energy_eV": {"ωB97M-V": 8.87, "PBE0-D3(BJ)": 8.6, "r²SCAN-D4": 8.05, "B2GP-PLYP-D3(BJ)": 6.81}, "Hartree–Fock_orbitals_[binding_eV,kinetic_eV,electrons]": [[11.3, 43.3, 1], [11.4, 24.0, 1], [11.4, 27.4, 1], [11.4, 40.2, 1, "moved to the ionisation energy"], [11.8, 24.4, 2], [12.1, 25.1, 1], [12.5, 22.9, 4], [12.7, 22.7, 1], [13.2, 30.6, 4], [13.8, 28.0, 2], [14.1, 35.3, 3], [14.3, 33.3, 1], [15.1, 48.5, 1], [15.2, 29.9, 2], [15.6, 31.6, 2], [15.6, 36.0, 2], [15.9, 73.2, 1], [16.2, 52.7, 1], [16.3, 84.5, 1], [17.0, 29.8, 2], [17.1, 37.2, 1], [17.7, 29.6, 1], [18.7, 34.3, 2], [19.1, 36.9, 1], [19.9, 40.3, 2], [22.6, 39.1, 2], [26.8, 34.8, 4], [28.5, 16.2, 6], [29.2, 41.1, 1], [30.1, 40.6, 1], [33.8, 44.2, 1], [35.9, 52.1, 1], [55.0, 73.7, 3], [60.2, 74.8, 3], [88.1, 40.9, 1], [92.4, 41.1, 1], [307.0, 435.9, 8], [426.6, 601.8, 2]], "BEB_cross_section_Å²": {"10 eV": 0.0865, "12 eV": 0.35, "15 eV": 2.44, "20 eV": 7.54, "30 eV": 15.1, "50 eV": 21.8, "70 eV": 23.4, "100 eV": 22.9, "200 eV": 18.4, "500 eV": 10.9, "1000 eV": 6.61}, "its_peak": {"eV": 77, "Å²": 23.4}, "BEB_rate_coefficient_for_Maxwellian_electrons_m³_per_s": {"kT = 2 eV": {"with_the_methods'_highest_and_lowest_ionisation_energies": [7.1e-16]}, "kT = 3 eV": {"with_the_methods'_highest_and_lowest_ionisation_energies": [4.8e-15]}, "kT = 5 eV": {"with_the_methods'_highest_and_lowest_ionisation_energies": [3e-14]}, "kT = 10 eV": {"with_the_methods'_highest_and_lowest_ionisation_energies": [1.6e-13]}}, "on_G₀W₀'s_levels": {"G₀W₀_levels_[binding_eV,kinetic_eV,electrons,make-up]": [[9.2, 92.8, 1, "50% Cl 3p, 44% V 3d"], [10.1, 44.1, 2, "41% N 2p, 36% Cl 3p"], [11.2, 24.7, 2, "99% Cl 3p"], [11.6, 26.9, 2, "88% Cl 3p"], [12.0, 28.1, 4, "72% Cl 3p"], [12.1, 24.1, 1, "89% Cl 3p"], [12.3, 35.7, 2, "48% C 2p, 26% Cl 3p"], [12.4, 29.6, 1, "74% Cl 3p"], [12.5, 34.5, 1, "65% Cl 3p, 22% V 3d"], [12.5, 48.8, 1, "39% Cl 3p, 25% V 3d"], [12.8, 32.7, 2, "48% C 2p, 22% H 1s"], [12.9, 39.2, 4, "68% Cl 3p"], [13.2, 35.4, 1, "69% Cl 3p"], [13.2, 41.4, 1, "34% C 2p"], [13.5, 27.1, 1, "44% Cl 3p, 27% C 2p"], [13.5, 35.5, 2, "41% C 2p, 29% H 1s"], [13.6, 28.6, 1, "39% C 2p, 28% H 1s"], [14.0, 31.3, 1, "45% C 2p, 30% H 1s"], [14.0, 35.0, 1, "44% C 2p, 27% H 1s"], [14.5, 28.1, 2, "56% C 2p, 32% H 1s"], [15.0, 33.5, 2, "48% C 2p, 27% H 1s"], [15.9, 28.2, 2, "63% C 2p, 23% H 1s"], [16.1, 34.6, 2, "50% C 2p"], [16.9, 34.5, 2, "44% C 2p, 22% N 2p"], [19.2, 39.3, 2, "26% H 1s, 26% N 2p"], [23.0, 35.6, 4, "47% C 2s, 32% H 1s"], [24.5, 16.4, 6, "91% Cl 3s"], [24.7, 43.4, 2, "36% C 2s, 20% N 2s"], [28.2, 46.0, 2, "38% N 2s, 30% C 2s"], [50.0, 73.8, 2, "98% V 3p", "DFT's"], [51.5, 74.4, 4, "99% V 3p", "DFT's"], [78.6, 40.9, 2, "97% V 3s", "DFT's"], [280.3, 435.5, 8, "99% C 1s", "DFT's"], [393.3, 601.3, 2, "100% N 1s", "DFT's"]], "BEB_cross_section_Å²": {"10 eV": 0.0289, "12 eV": 0.457, "15 eV": 3.52, "20 eV": 9.87, "30 eV": 18.7, "50 eV": 25.9, "70 eV": 27.4, "100 eV": 26.6, "200 eV": 21.1, "500 eV": 12.4, "1000 eV": 7.49}, "its_peak": {"eV": 74, "Å²": 27.4}, "BEB_rate_coefficient_for_Maxwellian_electrons_m³_per_s": {"kT = 2 eV": 5e-16, "kT = 3 eV": 4.7e-15, "kT = 5 eV": 3.4e-14, "kT = 10 eV": 1.9e-13}, "agreement": "Its first level, at 9.24 eV, is 4% above ωB97M-V's vertical ionisation energy. Its peak is 17% above that on Hartree–Fock's levels, and its rate at kT = 3 eV is 33% above theirs."}, "in_ωB97M-V": {"dipole_moment_D": 4.29, "mean_polarisability_Å³": 21.0}, "atoms_in_ωB97X-D3(BJ)_Å": "V 0.000 0.000 0.000; Cl -1.688 -0.204 -1.316; Cl -0.133 -1.444 1.603; Cl 1.829 0.002 -1.149; C 1.856 1.661 2.013; C 0.501 2.330 1.776; C 0.697 3.771 1.289; C -0.348 2.292 3.054; N -0.236 1.597 0.729; H 2.394 2.191 2.813; H 2.475 1.688 1.104; H 1.736 0.614 2.327; H 1.277 3.787 0.354; H -0.272 4.263 1.108; H 1.238 4.359 2.046; H 0.157 2.839 3.865; H -0.507 1.252 3.376; H -1.332 2.758 2.887; H -1.087 2.079 0.442", "notes_on_the_results": {"doubts": ["Hartree–Fock's electronic state is only partly like DFT's, so the sum on its levels is rougher than usual.", "The double hybrid lies 1.24 eV outside the other functionals' range for the vertical ionisation energy. Either side may be wrong, as where one determinant describes a species badly.", "In the reference determinant of B2GP-PLYP-D3(BJ), VCl3(NHtBu) is a mixture of spins (⟨S²⟩ is 1.34, against 0.75 for a pure doublet), which makes B2GP-PLYP-D3(BJ) less sure."]}, "run_times": ["ωB97X-D3(BJ) relaxations of a neutral species, with its vibrations, and its single points in four functionals and with spin–orbit coupling, and its ions at that structure, its Hartree–Fock orbitals and its dipole in small fields, in PySCF (19 atoms): 6,051 s on 8 vCPUs (AMD EPYC).", "ωB97X-D3(BJ) single points of a neutral and its cation, with the neutral's Hartree–Fock orbitals and G0W0 levels, in PySCF (19 atoms): 703 s on 8 vCPUs (AMD EPYC)."]}